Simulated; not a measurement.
{"formula": "Sr3YMg4", "space_group": "P4/mmm", "property": "surface energy and work function", "of": {"face": "(1 0 1)", "terminations": ["Sr, with Sr at 1.04 Å beneath it as cut", "Mg, with Mg at 0.80 Å beneath it as cut"]}, "method": {"name": "r²SCAN on a slab", "program": "dft", "known_error": "In our r²SCAN tests on four faces of Fe and Ni, work functions were 0.25 to 1.0 eV too low, and Fe's mean surface energy matched measurement; other magnets' are untested."}, "notes": ["The slab was started in the crystal's magnetic order, and no other was tried at the face.", "The surface stress is rough: in our test on one face of a metal, it went from 0.8 to 1.9 N/m with the mesh and the thickness.", "The cut isn't flat, but goes round some atoms.", "The cut breaks 17.2 Sr–Mg (3.59 to 3.64 Å), 5.7 Y–Mg (3.34 Å) and 4.3 Sr–Sr (4.05 Å) bonds per nm², for the two new faces together.", "The slab's two sides differ, so its energy and stress are their means, and any pair of numbers is in the order of the terminations.", "The slab is bare and stoichiometric. A learned potential (PET-OMat) chose its cut and starting positions, from which r²SCAN relaxed it, with its middle held. A reconstruction may have been missed, and no other thickness was tried."], "caution": "The crystal's structure or ground state is in some doubt; see the notes after the results.", "structure": {"cell": {"a": 4.054, "c": 16.708}, "sites": [["Sr", "1a", 0, 0, 0], ["Sr", "2g", 0, 0, 0.2632], ["Y", "1b", 0, 0, 0.5], ["Mg", "2h", 0.5, 0.5, 0.1298], ["Mg", "2h", 0.5, 0.5, 0.3978]], "relaxed_in": "r²SCAN", "starting_structure": "a calculated one from the Alexandria database", "slab": {"atoms": 24, "thickness_A": 11.8, "surface_cell": {"a": 4.05, "b": 17.19, "gamma": 90.0}}}, "values": {"mean_surface_energy_J_per_m2": 0.71, "work_function_eV": [2.76, 3.23], "mean_tensile_surface_stress_averaged_over_directions_N_per_m": 0.4, "outer_atoms_move_out_from_slab_middle_A": [{"Sr": 0.04}, {"Mg": -0.18}]}, "ground_state": {"method": "r²SCAN", "program": "dft", "energy_above_hull_meV_per_atom": 41, "magnetic_order": "ferromagnetic", "kind_of_order_is_decided_in_this_method": false}, "notes_on_the_results": {"notes": ["Another cut of this face gives 0.71 J/m², as the mean of its two sides.", "Another cut of this face gives 0.71 J/m².", "The remaining notes are on the crystal's structure and ground state.", "The magnetic order is undecided, since a rougher run with opposed spins, which are slight within the atomic spheres, ended near or below parallel spins and wasn't followed up. DFT often gives a metal weak moments that the real one lacks, so this one's may not be real."]}, "run_times": {"this_property": ["The learned potential PET-OMat, first guess at the structure, which DFT may not use (8 atoms): 11 s on 4 vCPUs (AMD EPYC).", "The learned potential PET-OMat, screening and relaxations of candidate slabs, 3 runs (at most 96 atoms): from 40 s (1 face) to 3.8 min (15 faces) on 16 vCPUs (AMD EPYC), summing to 5.5 min.", "r²SCAN relaxation in a fixed cell, 9 runs (spin-polarised, cell with vacuum): from 17 s (8 atoms, 81 k-points, 3 steps) to 7.2 min (48 atoms, 18 k-points, 5 steps) on 16 vCPUs, summing to 27 min.", "r²SCAN single point, 2 runs (8 atoms, 196 k-points, spin-polarised, cell with vacuum): 2.8 min each on 4 vCPUs (Intel Xeon).", "r²SCAN single point, 10 runs (spin-polarised): from 16 s (8 atoms, 784 k-points) to 8.6 min (24 atoms, 56 k-points, cell with vacuum) on 16 vCPUs, summing to 38 min.", "Together these used 19 vCPU-hours.", "These runs were for 8 cuts of its faces together."]}}